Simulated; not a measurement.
{"material": "amorphous SiO₂/largely crystalline HfO₂ with an oxide layer of 75% Sc and 25% V", "family": "dipole layers between amorphous silica and largely crystalline hafnia", "design": {"dopant": "V", "codopant": "Sc", "share": 75}, "added_cations_1e14_per_cm2": {"Sc": 5.44, "V": 1.81}, "method": "Learned potentials made this structure. NEP89 quenched the two films, and PET-MAD relaxed them, and then, with every mass set to 25 u, melted the middle of the stack at 5000 K, held it at 3200 K for 4.5 ps, cooled it to 1400 K in 9 ps and then to 100 K, and relaxed it. r²SCAN at 500 eV (PAW, Γ point, dipole correction) then relaxed it for up to 12 steps, towards 0.12 eV/Å. Atoms tagged 0 stayed where the potentials put them, and those tagged 2 moved as one body. The undoped stacks' and crystalline oxides' values were calculated beforehand in the DFT code, with the same PAW files. A threshold shift is the vacuum step of a blank, which is the same stack with a layer of HfO₂, less this stack's.", "check_against_measurements": "This method missed its check: for six elements, differences between mean shifts were 0.32 V off, where 0.25 was allowed and predicting no change gives 0.44. That supports a large change's direction, and not its size. The other quantities are unchecked. Measured with Sc alone, in other stacks: −0.05 V for a whole film of its oxide, with fixed charge taken out (Adachi et al., ECS Transactions 11(4), 157, 2007). No measured shift was compared for V.", "limits": "There is no silicon channel, gate metal or fixed charge, and the layer was put at the interface by hand. The potentials have no explicit long-range electrostatics. PET-MAD's energies favour large dipoles more than r²SCAN's do, so it probably exaggerates differences between layers. The slab's free faces can set its gap. The melt's height is fixed by an assumed volume for each oxide, which the added thickness mostly repeats.", "note": "This is one small glass. Its step scatters from glass to glass by 0.6 to 1.2 V, depending on the layer, so only the mean of many is a prediction. A state's shares are as the DFT code divides it among the atoms, and another division would give other shares.", "zero_of_the_shifts": "The blank only adds HfO₂ to HfO₂, which should shift nothing, yet its vacuum step lies 0.26 ± 0.05 V from that of the stack with no layer, for an unknown cause. So the zero of these shifts is unsure by about that much, and those from the blank were mostly more negative than the measured ones. This layer's mean shift is negative from the blank and positive from the stack with no layer, so the calculation doesn't show which way it moves a threshold.", "threshold_shift_of_all_cells_V": {"mean": -0.195, "standard_error": 0.083, "cells": 126, "mean_from_the_stack_with_no_layer": 0.074}, "r2SCAN": {"vacuum_step_hafnia_less_silica_eV": -1.269, "slab_gap_eV": 2.492, "highest_filled_state_shares": {"Si": 0.0, "O": 0.95, "Hf": 0.05, "Sc": 0.0, "V": 0.0}, "lowest_empty_state_shares": {"Si": 0.0, "O": 0.26, "Hf": 0.02, "Sc": 0.01, "V": 0.71}, "threshold_shift_V": 0.002, "largest_force_left_eV_per_angstrom": 0.058, "dopants": {"Sc": {"effective_coordination_number": 4.54, "oxygen_bond_angstrom": 2.046, "share_of_its_oxygens_on_Si": 0.2, "share_of_its_oxygens_on_Hf": 0.84}, "V": {"effective_coordination_number": 3.8, "oxygen_bond_angstrom": 1.73, "share_of_its_oxygens_on_Si": 0.0, "share_of_its_oxygens_on_Hf": 0.62}}, "Si_O_Si_bridges": 44, "oxygens_on_one_Si": 8, "O_O_bonds": 0}, "structure_from_the_learned_potentials": {"cell_angstrom": [10.5, 10.5, 29.0], "elements": "Si O Si O O O O O O Si O O Si O O O Si O O O Si O O O Si O O O O O Si O Si Si Si Si Si Si O O O O O Si Si O O O Si O O Si O Si Si O O Si O Si O O O O Si O O O O O Si O O O O Hf O O O O Hf O O Hf O Hf Hf O O O O O Hf O Hf O Hf O Hf Hf Hf O Hf O Hf O Hf O Hf O O Hf O O Hf O Hf O O O O O O Hf Hf Hf Hf O O O O Hf O O O O O O O O O Hf O O O Sc V O O O Sc O Sc O O O O V Sc O O O Sc Sc O O", "tags": "1101011001111011100000001111101011110001110010010010100110011011100100011222211212221212111121121112121222112221121122111211122112222222111122121111111111111111111111", "positions_angstrom": [[10.346, 1.876, 12.755], [7.926, 4.826, 15.088], [9.562, 9.841, 6.455], [9.642, 8.438, 11.748], [8.583, 8.67, 5.847], [10.239, 0.915, 11.471], [1.265, 3.15, 9.761], [3.155, 3.699, 8.01], [9.185, 4.072, 5.75], [2.972, 5.843, 11.37], [1.231, 0.317, 9.47], [9.52, 9.664, 9.59], [7.767, 7.224, 9.457], [2.905, 9.26, 7.743], [3.486, 9.544, 10.286], [7.103, 3.098, 10.417], [2.217, 9.511, 9.275], [1.441, 1.63, 7.446], [7.373, 2.01, 5.93], [2.531, 6.176, 7.46], [7.741, 3.559, 6.381], [5.068, 5.57, 7.74], [2.299, 7.861, 5.52], [6.284, 1.317, 8.201], [10.147, 0.608, 9.913], [9.001, 1.654, 9.381], [9.4, 7.11, 9.468], [3.487, 4.904, 12.598], [7.246, 8.222, 10.622], [8.574, 0.166, 7.472], [6.089, 0.074, 13.194], [7.752, 3.458, 8.037], [3.557, 8.992, 11.823], [7.497, 2.259, 9.077], [7.93, 4.526, 10.752], [2.25, 0.479, 13.392], [7.122, 0.737, 6.945], [2.515, 6.272, 5.843], [0.587, 4.054, 7.466], [10.178, 6.946, 14.627], [2.981, 1.56, 12.471], [3.613, 5.549, 9.889], [2.121, 0.061, 5.542], [1.067, 1.28, 5.877], [8.019, 8.696, 11.96], [4.037, 5.784, 5.366], [10.129, 0.573, 5.543], [1.264, 8.271, 9.832], [3.575, 5.255, 8.294], [0.416, 9.106, 6.967], [7.772, 4.719, 12.332], [7.108, 8.424, 6.546], [5.861, 1.704, 13.081], [5.492, 5.781, 6.18], [1.964, 9.177, 6.417], [7.285, 5.714, 9.82], [4.892, 9.611, 12.569], [1.657, 3.068, 8.182], [7.347, 8.009, 8.106], [0.54, 4.109, 10.894], [9.522, 4.39, 10.414], [6.373, 9.893, 6.387], [3.419, 7.363, 11.808], [1.375, 5.494, 11.137], [10.185, 8.314, 10.196], [0.985, 2.749, 5.168], [1.237, 5.369, 5.294], [0.762, 1.017, 13.79], [6.233, 7.219, 5.914], [6.572, 4.59, 5.854], [0.334, 4.105, 5.865], [2.256, 9.528, 12.647], [6.67, 9.668, 17.592], [2.31, 8.133, 22.012], [0.546, 3.2, 23.827], [4.058, 7.019, 22.298], [5.804, 5.613, 21.813], [0.523, 1.442, 19.992], [9.068, 3.98, 17.844], [7.563, 0.393, 23.763], [5.836, 2.681, 19.721], [4.054, 3.204, 23.825], [0.553, 0.391, 23.769], [4.052, 1.768, 22.3], [0.548, 3.279, 12.291], [0.558, 7.017, 22.305], [3.795, 3.168, 17.052], [7.55, 3.202, 23.823], [3.898, 8.912, 16.741], [2.286, 3.979, 18.095], [0.803, 6.875, 20.214], [5.539, 4.246, 13.848], [9.301, 4.352, 23.4], [5.72, 2.354, 17.757], [5.825, 5.834, 19.633], [2.297, 0.356, 21.815], [9.163, 0.68, 19.482], [5.6, 7.54, 18.4], [7.316, 3.25, 13.7], [2.3, 4.351, 23.4], [2.376, 0.853, 19.579], [5.802, 2.884, 22.005], [8.928, 5.3, 19.501], [4.051, 5.643, 23.766], [0.548, 1.766, 22.298], [4.065, 8.452, 23.826], [7.711, 7.969, 18.244], [7.595, 6.935, 20.193], [5.803, 4.353, 23.394], [7.558, 8.452, 23.824], [5.809, 8.136, 22.003], [3.675, 8.053, 18.534], [6.272, 10.255, 14.82], [9.301, 5.612, 21.819], [2.211, 5.383, 19.674], [0.528, 2.502, 16.842], [9.311, 9.604, 23.396], [9.312, 8.134, 22.011], [3.377, 3.407, 15.153], [2.482, 6.555, 14.973], [9.489, 6.801, 18.231], [0.563, 8.449, 23.832], [5.007, 4.768, 16.62], [4.368, 5.482, 14.79], [8.1, 6.731, 14.684], [7.554, 1.768, 22.294], [5.811, 9.601, 23.395], [7.172, 4.203, 19.956], [3.945, 6.785, 20.183], [5.806, 0.36, 21.813], [7.549, 5.645, 23.772], [7.558, 7.019, 22.299], [4.055, 0.393, 23.768], [2.3, 2.88, 22.015], [9.307, 0.359, 21.808], [2.295, 5.608, 21.817], [9.267, 9.229, 19.075], [4.509, 4.286, 19.437], [0.354, 4.442, 19.465], [4.074, 1.683, 20.187], [0.552, 5.641, 23.777], [2.31, 9.602, 23.4], [7.494, 1.556, 20.165], [9.3, 2.886, 22.006], [5.705, 6.924, 14.952], [5.8, 8.675, 15.957], [0.345, 3.905, 17.547], [8.932, 2.176, 13.401], [2.899, 1.241, 17.665], [7.821, 7.897, 16.227], [7.088, 0.911, 16.68], [2.986, 0.282, 14.825], [2.356, 10.13, 16.454], [8.738, 1.119, 17.678], [7.233, 5.776, 18.06], [7.465, 10.176, 12.381], [0.992, 8.391, 16.58], [0.983, 6.818, 15.695], [7.129, 4.152, 16.785], [7.099, 2.53, 15.581], [2.326, 6.712, 18.132], [2.234, 9.445, 19.01], [0.43, 8.037, 18.662], [4.039, 2.974, 13.21], [0.591, 5.271, 16.432], [7.585, 7.724, 13.148]]}, "structure_after_r2SCAN": {"cell_angstrom": [10.5, 10.5, 29.0], "elements": "Si O Si O O O O O O Si O O Si O O O Si O O O Si O O O Si O O O O O Si O Si Si Si Si Si Si O O O O O Si Si O O O Si O O Si O Si Si O O Si O Si O O O O Si O O O O O Si O O O O Hf O O O O Hf O O Hf O Hf Hf O O O O O Hf O Hf O Hf O Hf Hf Hf O Hf O Hf O Hf O Hf O O Hf O O Hf O Hf O O O O O O Hf Hf Hf Hf O O O O Hf O O O O O O O O O Hf O O O Sc V O O O Sc O Sc O O O O V Sc O O O Sc Sc O O", "tags": "1101011001111011100000001111101011110001110010010010100110011011100100011222211212221212111121121112121222112221121122111211122112222222111122121111111111111111111111", "positions_angstrom": [[10.36, 1.715, 12.71], [7.747, 4.288, 15.046], [9.562, 9.841, 6.455], [9.595, 8.304, 11.707], [8.583, 8.67, 5.847], [10.266, 0.751, 11.435], [1.227, 3.096, 9.749], [3.155, 3.699, 8.01], [9.185, 4.072, 5.75], [2.906, 5.667, 11.355], [1.187, 0.233, 9.407], [9.471, 9.574, 9.555], [7.733, 7.149, 9.428], [2.905, 9.26, 7.743], [3.405, 9.38, 10.303], [7.08, 3.064, 10.459], [2.171, 9.428, 9.256], [1.441, 1.63, 7.446], [7.373, 2.01, 5.93], [2.531, 6.176, 7.46], [7.741, 3.559, 6.381], [5.068, 5.57, 7.74], [2.299, 7.861, 5.52], [6.284, 1.317, 8.201], [10.109, 0.513, 9.875], [8.97, 1.608, 9.412], [9.362, 7.013, 9.416], [3.396, 4.612, 12.486], [7.207, 8.111, 10.608], [8.574, 0.166, 7.472], [5.981, -0.234, 13.12], [7.752, 3.458, 8.037], [3.436, 8.762, 11.812], [7.491, 2.258, 9.086], [7.878, 4.496, 10.839], [2.124, 0.163, 13.394], [7.122, 0.737, 6.945], [2.515, 6.272, 5.843], [0.587, 4.054, 7.466], [9.967, 6.346, 14.338], [2.871, 1.143, 12.381], [3.582, 5.474, 9.884], [2.121, 0.061, 5.542], [1.067, 1.28, 5.877], [7.981, 8.562, 11.952], [4.037, 5.784, 5.366], [10.129, 0.573, 5.543], [1.21, 8.179, 9.77], [3.575, 5.255, 8.294], [0.416, 9.106, 6.967], [7.691, 4.722, 12.44], [7.108, 8.424, 6.546], [5.708, 1.368, 12.959], [5.492, 5.781, 6.18], [1.964, 9.177, 6.417], [7.258, 5.644, 9.85], [4.799, 9.303, 12.53], [1.657, 3.068, 8.182], [7.347, 8.009, 8.106], [0.503, 3.997, 10.921], [9.465, 4.3, 10.539], [6.373, 9.893, 6.387], [3.359, 7.145, 11.831], [1.303, 5.398, 11.134], [10.137, 8.218, 10.152], [0.985, 2.749, 5.168], [1.237, 5.369, 5.294], [0.682, 0.814, 13.78], [6.233, 7.219, 5.914], [6.572, 4.59, 5.854], [0.334, 4.105, 5.865], [2.107, 9.21, 12.646], [6.568, 9.022, 17.323], [2.124, 7.381, 21.846], [0.361, 2.448, 23.661], [3.872, 6.268, 22.133], [5.618, 4.861, 21.647], [0.328, 0.735, 19.835], [8.92, 3.384, 17.644], [7.377, -0.359, 23.598], [5.636, 2.007, 19.545], [3.868, 2.452, 23.66], [0.367, -0.361, 23.604], [3.866, 1.017, 22.135], [0.603, 3.109, 12.279], [0.372, 6.265, 22.14], [3.602, 2.537, 16.765], [7.364, 2.451, 23.657], [3.807, 8.255, 16.559], [2.146, 3.399, 17.822], [0.612, 6.163, 20.042], [5.42, 3.837, 13.655], [9.115, 3.6, 23.234], [5.508, 1.718, 17.561], [5.664, 5.178, 19.488], [2.111, -0.396, 21.65], [8.966, -0.005, 19.321], [5.479, 6.948, 18.359], [7.177, 2.845, 13.638], [2.114, 3.6, 23.235], [2.192, 0.189, 19.413], [5.616, 2.132, 21.84], [8.785, 4.635, 19.336], [3.865, 4.892, 23.601], [0.362, 1.014, 22.132], [3.879, 7.7, 23.661], [7.549, 7.29, 17.998], [7.452, 6.219, 20.045], [5.618, 3.602, 23.229], [7.372, 7.7, 23.659], [5.623, 7.384, 21.838], [3.553, 7.416, 18.363], [6.138, 9.87, 14.716], [9.116, 4.86, 21.654], [2.087, 4.715, 19.472], [0.37, 1.941, 16.588], [9.126, 8.853, 23.23], [9.126, 7.382, 21.846], [3.237, 2.895, 14.871], [2.29, 6.04, 14.738], [9.324, 6.13, 18.066], [0.377, 7.697, 23.667], [4.792, 4.183, 16.461], [4.18, 4.993, 14.637], [7.884, 6.119, 14.284], [7.368, 1.016, 22.128], [5.625, 8.85, 23.23], [6.998, 3.512, 19.715], [3.76, 6.109, 20.018], [5.62, -0.392, 21.647], [7.364, 4.893, 23.607], [7.372, 6.267, 22.134], [3.869, -0.359, 23.603], [2.114, 2.128, 21.849], [9.121, -0.393, 21.643], [2.109, 4.856, 21.651], [9.11, 8.572, 18.846], [4.314, 3.622, 19.323], [0.223, 3.763, 19.244], [3.905, 0.966, 20.027], [0.366, 4.889, 23.612], [2.124, 8.85, 23.235], [7.271, 0.839, 20.002], [9.115, 2.135, 21.841], [5.538, 6.396, 14.65], [5.728, 8.134, 15.659], [0.188, 3.33, 17.325], [8.912, 2.065, 13.238], [2.69, 0.629, 17.526], [7.623, 7.138, 15.996], [6.916, 0.352, 16.541], [2.861, -0.105, 14.813], [2.248, 9.475, 16.337], [8.57, 0.556, 17.55], [7.036, 5.16, 17.902], [7.403, 10.037, 12.332], [0.809, 7.768, 16.38], [0.764, 6.248, 15.426], [6.963, 3.57, 16.681], [6.954, 1.964, 15.399], [2.186, 6.094, 17.976], [2.089, 8.801, 18.793], [0.275, 7.35, 18.49], [3.944, 2.617, 12.927], [0.421, 4.748, 16.233], [7.506, 7.655, 13.166]]}, "run_times": ["melt and quench of 2 cells with the learned potential PET-MAD, 64 runs (166 atoms): 2,687 to 6,491 s each on 4 vCPUs (AMD EPYC, Intel Xeon).", "r²SCAN relaxation, 128 runs (166 atoms): 112 to 1,077 s each on 16 vCPUs (AMD EPYC, Intel Xeon).", "HSE06 single point, 4 runs (166 atoms): 555 to 1,062 s each on 16 vCPUs (AMD EPYC, Intel Xeon)."]}